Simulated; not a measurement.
{"formula": "Sr3MgGeN4", "space_group": "Pnna", "property": "band gap under pressure", "method": {"name": "r²SCAN, from cells of slightly less and more volume with the shape and atoms relaxed, at 0 K", "program": "dft", "known_error": "In our tests of r²SCAN on nine mostly stiff crystals without moments, the gap's dE/d ln V was on average 1.0 eV from the measured one and its dE/dP 7 meV per GPa, though a soft crystal's error per GPa can be many times that."}, "notes": ["The remaining notes are on the crystal's structure and ground state.", "The gap in r²SCAN is typically 20 to 30% too narrow, by our tests."], "values": {"gap_slope_with_pressure_meV_per_GPa": 55.5, "gap_slope_with_log_volume_eV": -4.41, "least_direct_gap_slope_with_log_volume_eV": -4.41, "hydrostatic_bulk_modulus_GPa": 79.6}, "structure": {"cell": {"a": 5.94, "b": 10.328, "c": 9.613}, "sites": [["Sr", "4c", 0.25, 0, 0.0925], ["Sr", "8e", 0.1127, 0.1532, 0.4094], ["Mg", "4d", 0.6576, 0.25, 0.25], ["Ge", "4c", 0.25, 0, 0.7681], ["N", "8e", 0.0152, 0.0839, 0.6641], ["N", "8e", 0.1175, 0.6364, 0.6284]], "relaxed_in": "r²SCAN", "starting_structure": "a measured one from the Crystallography Open Database"}, "ground_state": {"method": "r²SCAN", "program": "dft", "energy_above_hull_meV_per_atom": 0, "band_gap_eV": 1.98, "magnetic_order": "none"}, "notes_on_the_results": {"notes": ["With 2% less and more volume (steps of 0.02 in ln V), and the shape and atoms relaxed, the pressure changes by +1.67 and −1.52 GPa, which is a bulk modulus of 79.6 GPa. Each 1% of volume changes a by 0.23%, b by 0.33% and c by 0.44%.", "The r²SCAN gap changes by +90 meV when squeezed and by −87 meV when stretched, so dE/d ln V is −4.41 eV and dE/dP is 55.5 meV per GPa.", "The gap stays direct, so the least direct gap has nearly the same slope."]}, "run_times": {"this_property": ["r²SCAN relaxation in a fixed cell, 6 runs (36 atoms, 72 k-points): from 21 s (3 steps) to 53 s (5 steps) on 16 vCPUs (AMD EPYC), summing to 3.5 min.", "r²SCAN single point with band energies, 3 runs (36 atoms, 16 k-points, bands at 68 k-points): 23 to 28 s each on 16 vCPUs (AMD EPYC), summing to 78 s.", "Together these used 77 vCPU-minutes."]}}